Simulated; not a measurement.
{"formula": "GaAl3O6", "space_group": "R-3", "property": "point defect", "of": {"defect": "interstitial H"}, "method": {"name": "r²SCAN supercell at one k-point, searched from several starting structures in PBEsol, corrected for its size, and set against HSE06's band edges", "program": "VASP 6.6.1, with our DFT code for the band edges and the permittivity, and pydefect 0.10.1 for the correction", "known_error": "Hydrogen's levels were 0.07 eV from measured ones on average in eight semiconductors, though in wide gaps it came out deep where a shallow state is also seen; formation energies were 0.5 eV off for Schottky and Frenkel pairs, nearly all in halides, and a like calculation of neutral oxygen vacancies was 0.8 eV off."}, "notes": ["Charges from +1 to −1 were calculated, in a supercell of 80 atoms whose images lie 9.6 Å apart. There, at one mean-value k-point, away from Γ, VASP relaxed twelve defect structures with PBEsol, and then, with r²SCAN, the best at each charge that the defect held. A relaxation stops, often at its first step in the second functional, once it is predicted to gain under 4 meV more in the first or 8 meV in the second, and that gain is counted. One that runs out of steps may have up to 50 meV left. The size correction (after Kumagai and Oba) uses a static permittivity of 10.0 to 12.8 by axis.", "Only its likeliest places were calculated, so a lower one may have been missed. Only the nearest neighbours are listed, so longer bonds may be left out. HSE06 often makes so wide a gap too narrow, by a few tenths of an eV or, in the widest, by over 2 eV, so levels may lie further from one edge or both than is given, and one just inside the true gap may be missed. The edges' error also passes into the formation energies of charged states, and of those with a shallow or localised carrier.", "The remaining notes are on the crystal's structure and ground state.", "The gap in r²SCAN is typically 20 to 30% too narrow, by our tests."], "values": {"host_band_gap_eV": 6.88, "stable_charges": [1, -1], "transition_levels": [{"charges": "+1/-1", "above_valence_band_eV": 5.02, "below_conduction_band_eV": 1.86}], "formation_energy_with_fermi_level_at_valence_band_top_eV": {"+1": -1.75, "0": 4.15, "-1": 8.29}, "formation_energy_with_fermi_level_in_mid_gap_eV": 1.69, "growth_for_these_energies": {"favours_the_defect": "most", "chemical_potentials_from_elements_at_0_K_eV": {"H": -0.71}, "in_equilibrium_with": ["H₂ gas at 1000 K and 1 bar"]}}, "structure": {"cell": {"a": 4.816, "c": 26.233}, "sites": [["Ga", "6c", 0, 0, 0.0722], ["Al", "6c", 0, 0, 0.1751], ["Al", "6c", 0, 0, 0.3246], ["Al", "6c", 0, 0, 0.4272], ["O", "18f", 0.0011, 0.3114, 0.1259], ["O", "18f", 0.0115, 0.7051, 0.3746]], "relaxed_in": "r²SCAN", "starting_structure": "an ordered model of a disordered alloy, made by putting other elements into a structure from the Materials Project or the Crystallography Open Database and relaxing it with the learned potential PET-OMat"}, "ground_state": {"method": "r²SCAN", "program": "our DFT code", "energy_above_hull_meV_per_atom": 13, "magnetic_order": "none"}, "notes_on_the_results": {"notes": ["Aligned by the mean electrostatic potential, HSE06's valence-band top lies 0.87 eV below r²SCAN's, and its conduction-band bottom 0.18 eV above r²SCAN's, whose gap is 5.83 eV with the supercell's settings. Unless it is said below, a deep level stays put while those edges move, so its depth changes by that edge's shift.", "The level (+1/−1) takes more than one electron at once (negative U), and there the charge 0 lies 0.88 eV higher.", "At a charge of +1, it has 1 O at 1.02 Å. At a charge of −1, it has 2 Ga at 1.67 Å.", "H₂ is taken as no richer than at 1000 K and 1 bar, and all else is at 0 K. Steam and hydrogen's other gaseous compounds are counted only as solids at 0 K, so in a crystal that hydrogen reduces easily the true formation energy is higher. With the Fermi level less than 1.75 eV above the valence-band top its energy is below zero, so it would form until it had pushed the Fermi level back."]}, "run_times": {"this_property": ["Our DFT code, r²SCAN single point (20 atoms, 50 k-points): 4 s on 4 vCPUs (AMD EPYC 9R45).", "Our DFT code, HSE06 single point with band energies (20 atoms, 32 k-points, bands at 1 k-point): 32 s on 16 vCPUs (AMD EPYC).", "Our DFT code, r²SCAN single point with band energies (20 atoms, 108 k-points, bands at 4 k-points): 10 s on 4 vCPUs (AMD EPYC).", "Our DFT code, r²SCAN DFPT Γ-point phonons, permittivity and Born charges with their ground state (20 atoms, 50 k-points, 50-point k-mesh for the density and further k-points of its own for the field's response): 23 s on 16 vCPUs (AMD EPYC).", "pydefect, finite-size charge corrections, 12 runs: 2 to 3 s each on 4 vCPUs (Intel Xeon), summing to 25 s.", "Its runs, timed or not, include those on the perfect crystal, and any on an element, but not those behind its hull of competing phases."]}}